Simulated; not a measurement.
{"material": "amorphous Fe₇₄B₁₃Sc₁₃", "nominal_atomic_percent": {"B": 13.0, "Fe": 74.0, "Sc": 13.0}, "how_its_cells_were_made": "The learned potential PET-OMat-S 1.0 cooled 4 melts of about 100 atoms (starting temperature 2700 to 3000 K) at 74 to 83 K/ps, with its pressure corrected to DFT's, to 45% of their starting temperature, and then to 300 K in a few ps. VASP, in r²SCAN at one k-point, with collinear spin from a ferromagnetic start, then relaxed each glass's atoms and volume at 0 K. So fast a quench leaves more disorder than a real glass has, and the composition may really crystallise or unmix.", "cell": "Number 2 of 4. One cell's values scatter about the glass's.", "atoms_in_the_cell": {"B": 13, "Fe": 74, "Sc": 13}, "structure": {"method": "A learned potential's quench, relaxed in r²SCAN by VASP.", "cubic_cell_side_angstrom": 10.759, "positions_angstrom": {"B": [[8.2, 8.05, 8.31], [10.43, 4.1, 7.95], [2.52, 5.75, 7.06], [2.51, 8.6, 8.51], [5.56, 4.88, 5.24], [9.84, 6.08, 10.29], [5.85, 2.01, 4.84], [10.66, 0.78, 1.44], [4.29, 8.84, 8.71], [1.86, 6.6, 5.64], [8.36, 1.06, 7.47], [5.47, 1.76, 10.43], [7.2, 7.53, 0.44]], "Fe": [[5.24, 7.51, 10.14], [7.8, 6.95, 6.72], [2.28, 9.1, 2.23], [5.08, 6.39, 3.93], [9.12, 6.93, 1.16], [3.39, 1.53, 10.61], [6.42, 3.59, 8.1], [6.92, 0.6, 0.78], [9.45, 8.11, 9.92], [3.92, 7.37, 1.67], [2.43, 3.21, 6.52], [4.42, 1.97, 8.45], [10.28, 2.11, 3.25], [5.38, 10.7, 5.0], [3.88, 4.5, 8.2], [1.46, 5.0, 8.74], [7.24, 3.49, 5.52], [3.07, 10.57, 8.62], [3.45, 0.86, 6.45], [0.96, 5.61, 4.03], [7.35, 5.72, 4.64], [4.73, 8.74, 3.6], [8.62, 4.71, 6.95], [2.42, 3.71, 10.52], [4.91, 3.8, 10.21], [7.1, 9.22, 9.67], [6.88, 1.04, 9.01], [7.8, 9.86, 7.24], [6.43, 1.47, 6.76], [6.04, 8.0, 7.88], [0.47, 7.48, 2.6], [8.88, 0.32, 2.29], [1.12, 1.07, 5.23], [6.87, 9.94, 3.11], [3.42, 5.07, 5.27], [1.32, 3.32, 4.41], [10.03, 9.76, 5.33], [10.2, 0.34, 7.22], [6.71, 8.52, 5.21], [5.13, 2.69, 1.52], [0.57, 2.37, 0.26], [5.81, 8.9, 1.17], [8.19, 9.2, 1.08], [5.45, 3.76, 3.66], [2.86, 10.32, 4.37], [1.19, 8.57, 4.83], [0.79, 9.55, 9.23], [9.16, 8.73, 3.28], [9.98, 8.74, 7.57], [1.56, 0.03, 0.33], [0.38, 10.42, 3.21], [3.61, 5.75, 10.57], [2.79, 7.17, 3.77], [3.73, 2.16, 4.33], [6.56, 1.55, 3.04], [9.98, 6.28, 8.29], [10.06, 4.12, 9.95], [1.28, 7.38, 7.49], [9.24, 6.16, 3.26], [1.54, 9.89, 6.85], [7.23, 3.02, 10.42], [5.73, 5.75, 7.0], [8.86, 2.73, 8.48], [10.61, 9.3, 1.09], [3.59, 6.84, 8.51], [0.7, 4.89, 6.39], [10.24, 2.65, 6.31], [3.24, 8.98, 10.59], [9.1, 2.23, 0.83], [4.84, 3.22, 6.22], [7.06, 7.48, 2.77], [5.35, 10.3, 7.55], [9.67, 4.21, 4.6], [5.06, 10.48, 10.04]], "Sc": [[0.11, 4.61, 1.69], [2.04, 1.74, 2.35], [3.83, 8.24, 6.2], [3.18, 4.7, 2.44], [9.36, 0.27, 9.91], [8.33, 0.89, 4.94], [7.98, 3.76, 2.57], [4.41, 0.12, 2.07], [1.26, 1.92, 8.52], [1.31, 7.15, 10.57], [10.0, 6.97, 5.53], [7.45, 5.8, 9.4], [5.91, 5.55, 1.35]]}}, "density": {"method": "The volume that VASP's r²SCAN gave after the learned potential's quench.", "known_error": "Against 31 measured amorphous metals it was 3% high on average, and its root-mean-square error in a change was 9%.", "g_per_cm3": 6.48}}